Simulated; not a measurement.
{"formula": "Ta6NiAu", "space_group": "Pm-3", "property": "Mössbauer parameters", "of": {"nucleus": "197Au"}, "method": {"name": "r²SCAN", "program": "dft", "known_error": "In our tests on ten salts, and no alloy, its splittings missed the measured ones by 0.4 mm/s on average, and by as much where they were small."}, "notes": ["The parameters are for atoms at rest. They are calculated with harder PAW data than usual. Velocities are for the γ ray of 77.3 keV.", "The line was fitted to shifts from −1.47 to +2.45 mm/s, so one outside that range may be further off.", "The values leave out spin–orbit coupling."], "structure": {"cell": {"a": 5.143}, "sites": [["Ta", "6f", 0.2471, 0, 0.5], ["Ni", "1a", 0, 0, 0], ["Au", "1b", 0.5, 0.5, 0.5]], "relaxed_in": "r²SCAN", "starting_structure": "a guess, made by putting other elements into a known structure and scaling its cell"}, "values": {"sites": {"Au": {"isomer_shift_mm_per_s": null, "quadrupole_splitting_mm_per_s": 0}}}, "ground_state": {"method": "r²SCAN", "program": "dft", "energy_above_hull_meV_per_atom": 104, "magnetic_order": "none"}, "notes_on_the_results": {"notes": ["At Au the isomer shift comes out as +5.02 mm/s.", "By Löwdin's projections, Au's d orbitals hold 9.36 electrons. These counts move charge from anions to cations, so they compare only between sites with like neighbours, and to about 0.03 electron.", "The isomer shift is against a source in Pt, from the density at the nucleus by a straight line that is fitted to the measured shifts of 12 sites. It misses those by nearly a fifth of their range, so the shift isn't given as a value."]}, "run_times": {"this_property": ["r²SCAN single point with electric field gradients (8 atoms, 2,662 k-points, 800 eV cutoff): 36 s on 16 vCPUs (AMD EPYC).", "r²SCAN single point with electric field gradients (8 atoms, 1,372 k-points, 800 eV cutoff): 71 s on 4 vCPUs (AMD EPYC).", "r²SCAN single point (8 atoms, 686 k-points): 14 s on 4 vCPUs (Intel Xeon).", "Together these used 15 vCPU-minutes."]}}